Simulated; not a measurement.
{"formula": "Gd2SCl4", "space_group": "C2/c", "property": "magnetic ground state among collinear orders", "method": {"name": "r²SCAN", "program": "dft", "known_error": "On compounds whose moments are Gd's in our tests, it told rightly whether a magnet has a net moment or is an antiferromagnet in 74 of 88, and gave a net moment to 14 of the 68 antiferromagnets. Its competing phases and elements may have used one too. Put on one zero, their energies agreed within 0.13 meV per atom in nine of ten, but about one magnetic run in fifty ended in another state."}, "notes": ["The moments are spins alone, and a site's is that within a sphere whose radius is about 0.4 of its atom's shortest bond.", "The gap of a halide in r²SCAN is typically 25 to 35% too narrow, by our tests."], "caution": "Some of these results are doubtful; see the notes after them.", "structure": {"cell": {"a": 15.255, "b": 6.374, "c": 6.949, "beta": 98.03}, "sites": [["Gd", "8f", 0.1076, 0.2055, 0.0777], ["S", "4e", 0, 0.9358, 0.25], ["Cl", "8f", 0.0899, 0.3992, 0.4222], ["Cl", "8f", 0.2191, 0.0809, 0.8192]], "relaxed_in": "r²SCAN", "starting_structure": "a calculated one from the Materials Project"}, "values": {"magnetic_order": "antiferromagnetic", "kind_of_order_is_decided_in_this_method": false, "net_moment_μB_per_formula_unit": 0.0, "site_moments_μB": {"Gd": [6.97, -6.97]}, "list_of_orders": [{"order": "spins opposed in all of the Gd–Gd pairs at 4.22 Å, all at 4.33 Å, none at 4.35 Å, none at 4.66 Å, none at 5.12 Å, all at 5.23 Å and none at 5.64 Å", "energy_meV_per_magnetic_atom": -0.6}, {"order": "the ground state's order (spins opposed in all of the Gd–Gd pairs at 4.22 Å, all at 4.33 Å, none at 4.35 Å, all at 4.66 Å, none at 5.12 Å, all at 5.23 Å and all at 5.64 Å)", "energy_meV_per_magnetic_atom": -0.5}, {"order": "spins opposed in none of the Gd–Gd pairs at 4.22 Å, all at 4.33 Å, all at 4.35 Å, none at 4.66 Å, all at 5.12 Å, all at 5.23 Å and all at 5.64 Å", "energy_meV_per_magnetic_atom": -0.2}, {"order": "spins opposed in half of the Gd–Gd pairs at 4.22 Å, half at 4.33 Å, half at 4.35 Å, half at 4.66 Å, half at 5.12 Å, half at 5.23 Å and half at 5.64 Å", "energy_meV_per_magnetic_atom": -0.1}, {"order": "parallel spins", "energy_meV_per_magnetic_atom": 0}]}, "ground_state": {"method": "r²SCAN", "program": "dft", "energy_above_hull_meV_per_atom": 2}, "notes_on_the_results": {"notes": ["By their coarse meshes of k-points, the list's energies can be several meV off.", "The lowest orders that were compared lie within 1 meV per magnetic atom of each other, so in this method the crystal would order only below about 10 K, if at all, unless other pairs of spins couple more strongly.", "Learned potentials relaxed some other structures of this formula and put them higher, and DFT didn't calculate them, so one may still be lower.", "The magnetic order is undecided, since the lowest states are too close to rank with confidence. One of them has a net moment of 7.0 μB per formula unit, and the values are for another. Spins are opposed in all of the Gd–Gd pairs at 4.22 Å and in all at 4.33 Å. The spins form alternating (100) layers, 3.2 to 4.3 Å apart. The pairs that S or Cl bridges at over 140° are Gd–S–Gd at 5.23 Å (142°), all opposed; and Gd–Cl–Gd at 5.64 Å (150°), all opposed.", "This is the lowest state found from 11 collinear starts. The list's distances and energies, per Gd, are from rougher runs with fewer k-points, on the structure relaxed from parallel spins. With the full k-points, and relaxed only where that promised a gain, this state lies 0.5 meV per Gd below parallel spins. Relaxing this order promised next to no gain, so its structure is the one to which the parallel start relaxed. The order that is lowest in the list has no final run to set against this one, so the pattern of the opposed spins is in doubt. In the rougher runs, an opposed order at 0.0 meV per Gd has a gap in r²SCAN that is 0.08 eV wider than parallel spins'. The list leaves out further states, from −0.1 up."]}}